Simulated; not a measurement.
{"formula": "InAlAs2", "space_group": "I-42d", "property": "core-level binding energy in X-ray photoemission", "of": {"line": "In 3d5/2"}, "method": {"name": "HSE06 without the valence electrons' spin–orbit coupling, with a core electron taken out of one atom in a supercell of 64 atoms, and the valence electrons relaxed (ΔSCF)", "program": "dft", "known_error": "In our tests without moments, this calculation in HSE06 put 15 measured lines of elements past Ti too low by 0.4 to 2.8 eV, so only differences between one element's crystals should be set against measurements."}, "notes": ["The hole leaves the supercell charged. The DFT code adds 0.18 eV for its periodic images, with the electrons' permittivity of 9.6 to 9.8 that it gives in r²SCAN.", "Counted from the valence band's top, an energy tells as much of that top as of the atom's charge, and a spectrum that is counted from the Fermi level would lie higher.", "The energies are the calculation's own, with no measured line to set their scale. In the supercell, the DFT code's search for a lower state of the electrons was off. Satellites, vibrations and surfaces are left out.", "The remaining notes are on the crystal's structure and ground state.", "The gap in r²SCAN+rVV10 is typically 20 to 30% too narrow, by our tests."], "structure": {"cell": {"a": 5.871, "c": 11.689}, "sites": [["In", "4a", 0, 0, 0], ["Al", "4b", 0, 0, 0.5], ["As", "8d", 0.2761, 0.25, 0.125]], "relaxed_in": "r²SCAN+rVV10", "starting_structure": "a calculated one from the Alexandria database"}, "values": {"binding_energy_from_the_valence_band_top_eV": 441.12, "counted_from": "the valence band's top"}, "ground_state": {"method": "r²SCAN+rVV10", "program": "dft", "energy_above_hull_meV_per_atom": 0, "magnetic_order": "none"}, "notes_on_the_results": {"notes": ["The same calculation in plain r²SCAN gives 443.69 eV. Part of that difference is the core's own, and alike in all of the element's crystals.", "The remaining notes are on the crystal's structure and ground state.", "An estimate puts this formula's other structure higher. It rests on a stored DFT result in the DFT code's r²SCAN, shifted by a fit to the scale of the DFT code's r²SCAN+rVV10. Only the shift depends on a structure that a learned potential relaxed."]}, "run_times": {"this_property": ["HSE06 single point (8 atoms, 72 k-points): 26 s on 16 vCPUs (AMD EPYC).", "r²SCAN DFPT permittivity and Born charges with their ground state (8 atoms, 5×5×5 k-mesh, 8×8×8 k-mesh for the density and further k-points of its own for the field's response): 38 s on 16 vCPUs (AMD EPYC).", "pydefect, image-charge correction: 3 s on 4 vCPUs (Intel Xeon).", "HSE06 ΔSCF core-level binding energy from a ground state and a spin-polarised core-hole run (64 atoms, 9 k-points): 28 min on 32 vCPUs (AMD EPYC).", "r²SCAN+rVV10 single point (8 atoms, 72 k-points): 6 s on 4 vCPUs (AMD EPYC).", "r²SCAN single point (8 atoms, 72 k-points): 8 s on 4 vCPUs (AMD EPYC).", "r²SCAN ΔSCF core-level binding energy from a ground state and a spin-polarised core-hole run (64 atoms, 9 k-points): 2.6 min on 16 vCPUs (AMD EPYC).", "Together these used 16 vCPU-hours."]}}